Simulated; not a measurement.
{"formula": "Hf4NiRh", "space_group": "I422", "property": "plasma frequency and Fermi velocity", "method": {"name": "r²SCAN", "program": "The DFT code and BoltzTraP2 26.3.1", "known_error": "In our tests on 28 metals, its plasma frequencies missed the measured ones by 13% in the median and were mostly too high, most of all in the magnets Fe and FeSn, at 1.7 and 2.6 times the measured."}, "notes": ["BoltzTraP2 interpolated the bands from 1183 irreducible k-points. The sums over the Fermi surface are at 300 K, without spin–orbit coupling. The plasma frequency is Drude's, unscreened. All electrons are taken to have one mean free path λ, which isn't calculated. Correlations that make electrons heavier are left out."], "structure": {"cell": {"a": 6.425, "c": 5.375}, "sites": [["Hf", "8j", 0.3347, 0.8347, 0.25], ["Ni", "2a", 0, 0, 0], ["Rh", "2b", 0, 0, 0.5]], "relaxed_in": "r²SCAN", "starting_structure": "a calculated one from the Alexandria database"}, "values": {"plasma_frequency_eV": 2.73, "rms_fermi_velocity_1e5_m_per_s": 1.98, "resistivity_times_mean_free_path_1e-16_ohm_m2": 14.3, "lowest_plasma_frequency_eV": 2.67, "highest_plasma_frequency_eV": 2.83, "resistivity_times_mean_free_path_along_best_axis_1e-16_ohm_m2": 13.6, "resistivity_times_mean_free_path_along_worst_axis_1e-16_ohm_m2": 16.1}, "ground_state": {"method": "r²SCAN", "program": "dft", "energy_above_hull_meV_per_atom": 35, "magnetic_order": "none"}, "notes_on_the_results": {"notes": ["The plasma frequency is 2.67 eV in the ab plane and 2.83 along c, with a root mean square of 2.73. On their own k-mesh, these sums have 1.35 states per eV and atom at the Fermi level.", "The resistivity times λ is 13.6 × 10⁻¹⁶ Ω m² in the ab plane and 16.1 along c, with a harmonic mean of 14.3.", "The remaining notes are on the crystal's structure and ground state.", "The crystal lies 35 meV per atom above another structure of this formula, one from the Materials Project in space group F-43m."]}, "run_times": {"this_property": ["r²SCAN single point with band energies, 5 runs (6 atoms, 360 k-points): from 17 s (bands at 75 k-points) to 65 s (bands at 320 k-points) on 4 vCPUs, summing to 3.0 min.", "r²SCAN single point with band energies, 2 runs (6 atoms, 360 k-points): 17 s (bands at 453 k-points) and 37 s (bands at 1,183 k-points) on 16 vCPUs (AMD EPYC).", "BoltzTraP2, band interpolation and Boltzmann transport, 4 runs (6 atoms, 6 bands): from 5 s (75 irreducible k-points) to 13 s (1,183 irreducible k-points) on 4 vCPUs (Intel Xeon), summing to 28 s.", "Together these used 28 vCPU-minutes."]}}